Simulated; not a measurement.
{"formula": "La3NiPd2Sn3", "space_group": "P-62m", "property": "optical response and colour of a metal", "method": {"name": "r²SCAN", "program": "dft", "known_error": "In our tests on 21 metals, its reflectance near 633 nm missed the measured one by 4 percentage points in the median, but by 19 to 28 in copper, TiN and AuAl₂, and in an earlier test by 38 in VN."}, "notes": ["The spectrum is that of independent particles, without local fields or spin–orbit coupling. The free electrons' damping isn't calculated, but taken as 0.1 eV. The transitions between bands are smeared by 0.1 eV, and their lifetimes, which would smooth peaks and dips, are left out.", "A reflectance is a flat surface's at normal incidence, and the colour is that of its mirror reflection in daylight. They and ε are means over polarisations. The film is free-standing and has that mean ε, and the sunlight is AM1.5G. The sphere is far smaller than the wavelength, and a value for a range is a mean over photon energy.", "r²SCAN misplaces the f levels of La, so the transitions from or to them are unreliable.", "The lowest plasmon is taken as the first energy at which ε₁ rises through zero with an ε₂ under 2, or under 5 if that zero is sharp. The strongest peak of energy loss can lie far higher. Over 8 eV ε₁ often grazes zero, so the plasmon can be many eV wide, and another zero could have counted. Its energy hasn't been tested against measurement."], "values": {"unscreened_plasma_energy_of_free_electrons_eV": 2.0, "least_unscreened_plasma_energy_over_polarisations_eV": 1.56, "polarisation_of_plasmon_and_onset": "along c", "lowest_plasmon_eV": 13.06, "interband_onset_eV": null, "reflectance_percent": {"450 nm": 50, "550 nm": 49, "633 nm": 51, "650 nm": 52}, "permittivity_at_633_nm": {"ε1": 2.8, "ε2": 20}, "interband_ε2": {"0.5 eV": 16, "0.75 eV": 52, "1 eV": 37, "1.25 eV": 25, "1.5 eV": 29, "2 eV": 19, "3 eV": 15, "5 eV": 8.1}, "colour_CIELAB": {"L*": 76, "a*": 1, "b*": 0, "C*": 1}, "sunlight_absorbed_by_an_opaque_piece_percent": 46, "daylight_through_a_10_nm_film_percent": 24, "width_of_hyperbolic_range_eV": 0.0, "absorption_of_a_small_sphere_in_water_um2_per_um3": {"400 to 700 nm": 14, "700 to 1350 nm": 4.4}, "mean_interband_ε2_from_800_to_2500_nm": 33}, "structure": {"cell": {"a": 7.684, "c": 4.119}, "sites": [["La", "3f", 0.4117, 0, 0], ["Ni", "1a", 0, 0, 0], ["Pd", "2d", "1/3", "2/3", 0.5], ["Sn", "3g", 0.7619, 0, 0.5]], "relaxed_in": "r²SCAN", "starting_structure": "a calculated one from the Open Quantum Materials Database"}, "ground_state": {"method": "r²SCAN", "program": "dft", "energy_above_hull_meV_per_atom": 0, "magnetic_order": "none"}, "notes_on_the_results": {"notes": ["The free electrons' plasma energy is 2.00 eV (1.6 across c and 2.7 along c). The plasmon is given for light polarised along c, where the crystal conducts best. That polarisation's ε₁ first rises through zero at 0.38 eV, but with an ε₂ of 17 that is too damped to count as a plasmon. The lowest zero that is sharp, or has little loss, is the plasmon at 13.06 eV.", "Up to 8 eV, the mean ε₂ of the transitions between bands has a local peak of 56 at 0.8 eV. For light polarised along c, the ε₂ of the transitions between bands is already over 1 at 0.3 eV, the lowest energy that is looked at, so no onset is given. A clear window, in which it stays under 1 just above the plasmon, is looked for only where the plasmon lies under 5 eV.", "At 633 nm, depending on the polarisation, it reflects 52% across c and 49% along c, a contrast of 4 points by the unrounded values.", "The absorption of a small sphere of it in water has no strong, clear peak between 0.5 and 5 eV, but rises to 62 μm² per μm³ by 5 eV. The sphere's plasmon needs ε₁ near −3.5 and a small ε₂.", "From 2.84 eV to 3.12 eV, ε₁ is negative for one polarisation and positive for another, and that is the widest of several such stretches. But to count as hyperbolic it has to be larger in size than ε₂ in both, and no such range is 0.05 eV wide. Within that stretch it comes nearest at 2.96 eV, where ε is −1.4 + 15i across c and 2.8 + 15i along c."]}, "run_times": {"this_property": ["r²SCAN single point with independent-particle optics (9 atoms, 396 k-points, 177 bands, k·p interpolation between the k-points): 3.0 min on 4 vCPUs (AMD EPYC)."]}}